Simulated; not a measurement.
{"formula": "BaPb(BO3)2", "space_group": "R-3", "property": "relaxed structure and formation energy", "method": {"name": "r²SCAN", "program": "dft", "known_error": "On oxides and halides in our tests, it missed measured formation enthalpies by 0.07 eV per atom and volumes by 1% on average. Its competing phases and elements may have used any of our builds. Put on one zero, their energies agreed within 0.13 meV per atom in nine of ten, but about one magnetic run in fifty ended in another state."}, "notes": ["A learned potential took the relaxation's first steps, and DFT finished it. No distortion of lower symmetry was looked for, except any that an order of spins or orbitals brings, so the crystal may be unstable against one.", "The values with spin–orbit coupling rest on a further run, with no atom moved. All the others leave it out. In our tests on four compounds of Pb, formation energies lay 0.12 eV per atom below measured enthalpies on average without the coupling, and 0.03 below with it.", "The hull is built from a list of measured and predicted phases of these elements, in the same method. Most of those were relaxed by a learned potential and then loosely by DFT, which in a few left the potential's cell as it was.", "Without spin–orbit coupling, which lowers free atoms of Tl, Pb, Bi and Po, the cohesive energy is too high.", "The formation energy is relative to bcc Ba, fcc Pb, α-rhombohedral B and O₂ molecules.", "Our list of phases has no other structure of this formula, so none was compared.", "The gap in r²SCAN is typically 20 to 30% too narrow, by our tests."], "values": {"formation_energy_eV_per_atom": -2.324, "energy_above_hull_meV_per_atom": 0, "cohesive_energy_eV_per_atom": 5.75, "band_gap_eV": 2.51, "gap_is_direct": false, "least_direct_gap_eV": 3.0, "density_g_per_cm3": 5.59, "volume_Å3_per_atom": 13.73, "magnetic_order": "none", "formation_energy_with_spin_orbit_eV_per_atom": -2.297, "band_gap_with_spin_orbit_eV": 2.53, "least_direct_gap_with_spin_orbit_eV": 3.03, "dimensions_of_bonding": 3, "is_polar": false, "nearest_neighbours_Å": {"B–O": 1.38, "Pb–O": 2.17, "Ba–O": 2.7}, "neighbours": {"Ba": "6 O at 2.70 Å [BaO₆ octahedron, angles 82 to 98°; 6 more O at 3.54 Å]", "Pb": "6 O at 2.17 Å [PbO₆ octahedron]", "B": "3 O at 1.38 Å", "O": "1 B at 1.38 Å, 1 Pb at 2.17 Å (B–O–Pb 127°) and 1 Ba at 2.70 Å"}, "lowest_mixture_of_other_formulas": [{"formula": "BaB2O4", "space_group": "P2_1/c", "share_of_atoms": 0.7, "formation_energy_eV_per_atom": -2.903, "structure_is_from": "our own calculations"}, {"formula": "PbO2", "space_group": "P4_2/mnm", "share_of_atoms": 0.3, "formation_energy_eV_per_atom": -0.964}], "energy_above_that_mixture_meV_per_atom": -3}, "structure": {"cell": {"a": 5.111, "c": 18.206}, "sites": [["Ba", "3a", 0, 0, 0], ["Pb", "3b", 0, 0, 0.5], ["B", "6c", 0, 0, 0.2329], ["O", "18f", 0.0438, 0.2883, 0.2369]], "relaxed_in": "r²SCAN", "before_relaxation": {"source": "a calculated one, made by putting other elements into a structure from the Materials Project or the Crystallography Open Database and relaxing it with the learned potential PET-OMat", "space_group": "R-3", "cell": {"a": 5.174, "c": 18.503}, "sites": [["Ba", "3a", 0, 0, 0], ["Pb", "3b", 0, 0, 0.5], ["B", "6c", 0, 0, 0.233], ["O", "18f", 0.0415, 0.2863, 0.2372]]}}, "notes_on_the_results": {"notes": ["Through its 6 O, Ba shares corners with 6 Pb and 6 B. Through its 6 O, Pb shares corners with 6 Ba and 6 B. Through its 3 O, B shares corners with 3 Ba and 3 Pb.", "The BaB₂O₄ in the mixture lies 8 meV per atom below a measured form, which is in space group R3c (COD 2015570).", "The relaxed crystal is itself among the listed phases, one from OQMD.", "No moments survive from a start with parallel spins.", "The band gap is indirect, from the zone-boundary point k = (0.5, 0, 0.5) to Γ. The least direct gap lies at a point near k = (0.04, 0.06, 0.05). Here k is in the reciprocal axes of the conventional cell."]}, "run_times": {"relaxation_and_ground_state": ["The learned potential PET-MAD, first guess at the structure, which DFT may not use (10 atoms): 11 s on 4 vCPUs (Intel Xeon).", "r²SCAN single point, 3 runs (10 atoms): from 9 s (81 k-points, spin-polarised) to 13 s (320 k-points) on 4 vCPUs, summing to 34 s.", "r²SCAN relaxation (10 atoms, 81 k-points, 5 steps): 9 s on 4 vCPUs (Intel Xeon 6975P-C).", "r²SCAN single point with band energies, 3 runs (10 atoms, 81 k-points): from 5 s (bands at 15 k-points) to 10 s (bands at 25 k-points) on 4 vCPUs (Intel Xeon), summing to 22 s.", "r²SCAN+SOC single point with band energies (10 atoms, 50 k-points, bands at 10 k-points): 6 s on 4 vCPUs (Intel Xeon 6975P-C).", "Together these used 5.5 vCPU-minutes."]}}